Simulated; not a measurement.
{"defect": "Sn in place of In", "passivant": "H", "place": "6.6 Å into the amorphous In₃GaZn₂O₈ from interface 1, amorphous In₃GaZn₂O₈ under amorphous HfO₂", "stack": "amorphous HfO₂ on amorphous In₃GaZn₂O₈", "series": ["H beside Sn on the In site of amorphous In₃GaZn₂O₈ in a stack of amorphous HfO₂ on amorphous In₃GaZn₂O₈, by its depth at interface 1, amorphous In₃GaZn₂O₈ under amorphous HfO₂"], "model": "The clean cell has 260 atoms and is 11.0 × 11.0 Å in the plane. It repeats 14 Å of amorphous In₃GaZn₂O₈ and 12 Å of amorphous HfO₂, with no vacuum. The periodic stack has 14 Å of amorphous In₃GaZn₂O₈ and 12 Å of amorphous HfO₂, with two abrupt interfaces and no hydrogen. Both glasses were melted and quenched together, with walls to keep their cations from mixing, on the learned potential NEP89, and then annealed on the learned potential PET-MAD, while a restraint kept the layers from polarising along the normal. This one was chosen from 8 that r²SCAN relaxed, by their energies, gaps, built-in fields and odd coordinations. It was quenched as InGaZnO₄, and In then replaced half of the Ga, evenly in depth and on the sites with more neighbours. r²SCAN aged it by keeping whichever of 812 local disturbances lowered it, and relaxed its atoms and its period at a fixed area. The glass rearranged on that replacement, with atoms moving by up to 2.3 Å, so a site may have other neighbours than in the InGaZnO₄ stack. The disorder of so small a cell leaves a built-in field of about 0.4 V/nm in the amorphous In₃GaZn₂O₈, in r²SCAN. It is one model of many possible local structures.", "method": "Plane-wave PAW DFT in our DFT code, with waves that fade out about a cutoff of 510 eV and end at 561, the one k-point (¼, ¼, ¼) and 0.01 eV of Gaussian smearing. The meta-GGA r²SCAN and the screened hybrid HSE06 each relaxed all the atoms, at a fixed lattice. The learned potential PET-MAD, which knows no charge, relaxed 44 starts of the bare defect and 82 with the passivant, and proposed their forms. Rough neutral single points, and then the relaxed states' orbitals, suggested which charges could be stable with the Fermi level between about -0.3 and 2.5 eV on HSE06's scale below. No charge past ±4 was tried, nor past ±2 in a cell that differs from the clean one only by an O atom or an added H. r²SCAN relaxed the likeliest forms, and any that were built by rule, with the charge +1 or 0 when bare and +2, +1 or 0 with the passivant. In each charge that the bare defect or the passivated one held, it also relaxed any new form among the lowest two that another learned potential found from those forms and 32 or more distortions. For the bare and the passivated defect that search had two rounds, whose starts and forms are counted together, repeats included. The second had more and other distortions, and handed up to twice as many forms to r²SCAN. HSE06 relaxed the lowest of them, and further starts. Each charge's lowest state was then solved again with a free spin and a search for lower electronic states. A charge counts only if it stays at the defect, and its periodic images are removed by this study's own solution of Komsa and Pasquarello's model for layered dielectrics. The single points are only of the charges that HSE06 holds. So small a cell can't show a shallow level. A layer's band edges are calculated apart, in the same functional on a k-mesh, and lined up by the potential at its inner atoms. They are the bulk material's, and lack a thin layer's confinement, though a monolayer's are those of the lone sheet. A crystal's have r²SCAN's shift from spin–orbit coupling, which nothing else has, and a glass's lie in the tails of its bands. No energy has vibrations or temperature.", "known_errors": "Against 10 measured activation energies of H₂'s reaction with dangling bonds and of the H's loss, with zero-point terms, HSE06 was 0.35 eV off on average (16% of their size). That missed our marks, but beat predicting no change between like cases. The others' mean misses were: HISS 0.36 eV (17%), r²SCAN 0.39 eV (18%). At the Si and Ge of a channel, its barriers counted from H₂ in the gas were on average 0.33 eV too low (21%), and its energies to free an H atom 0.48 eV too high (18%). Some of the measured barriers count from H₂ dissolved in the oxide, which could move that first error by 0.1 eV (6%) either way. Those are all in Si, SiGe, SiC or SiO₂, and no other material's, passivant's or step's energy was checked. r²SCAN's anharmonic X–H stretches were on average 2.6% from 12 measured ones, some of them on free surfaces. That failed our check, as it did no better between like cases than predicting no change. Against 10 measured levels of dangling bonds at Si and SiC under SiO₂, HSE06 was 0.58 eV off on average (28% of the gap). That failed our check, as it did no better between like cases than predicting no change. On Si its +1/0 levels were on average 0.31 eV too low (28%), and its 0/−1 levels 0.13 eV too high (12%). On SiC those of a C adatom over a second-layer C, which may not be the measured centre, were 2.01 eV too high (62%). Against 46 measured levels of main-group defects in bulk crystals, placed in the middle of such stacks' channels, HSE06 gave a value for 43, and was 0.13 eV off on average (7% of the gap). That missed our marks, but beat predicting no change between like cases. Against 24 measured levels of transition metals placed likewise, HSE06 was 0.18 eV off on average (13% of the gap). That passed our check. Against 9 measured levels in insulators, which are less surely assigned, HSE06 gave a value for 7, and was 0.54 eV off on average (8% of the insulator's calculated gap), mostly too low. That missed our marks, but beat predicting no change between like cases. Against 36 measured valence offsets at insulators, HSE06 was 0.73 eV off on average (36% of their size), mostly too low. That missed our marks, but beat predicting no change between like cases. HSE06's isotropic hyperfine couplings were a median of 22% from 9 measured ones. That missed our marks, but beat predicting no change between like cases. A 4×4 k-mesh moved r²SCAN's formation energies of seven defects by up to 0.03 eV (about 1%) in a stack on Si that is 12 Å wide, and a Si vacancy's by 0.18 eV (about 5%) in one of 11 Å. The search for forms had one round unless the method says two, and it can miss a lower one, above all in a glass. After one round, a harder search put some charge over 0.1 eV lower in r²SCAN in 18 of 70 random defects, by 0.55 eV on average (19% of those formation energies) and up to 1.3. After two, a third round did so in 8 of 50 others, by 0.47 eV on average (23% of those formation energies) and up to 1.0. A state with fewer than two unpaired electrons had our DFT code's light search for lower electronic states, and its standard one lowered none of 180 such states. In 139 defects, VASP's r²SCAN levels on the same structures differed by 0.02 eV on average (0.8% of the first layer's HSE06 gap). In 73 cases drawn at random, a wider search from another seed found a passivated form over 0.1 eV lower in r²SCAN for 21, by up to 3.44 eV (74% of its binding energy). In 69 cases, VASP's r²SCAN binding energy on the same structures differed by 0.03 eV on average (0.5%).", "notes": ["The lone interstitial: In HSE06's charge +1 it brings the new bonds Zn49–O99 and O123–H261. In charge −1 the atoms ended in different forms in HSE06 and r²SCAN, so part of their difference is one of structure.", "Bare: None of the other charges that were tried gave HSE06 a deep level in that range. This cell can't show a shallow level.", "With the passivant: None of the other charges that were tried gave HSE06 a deep level in that range. This cell can't show a shallow level."], "conventions": "Edges, levels and orbitals count from each functional's own valence edge of amorphous In₃GaZn₂O₈, where that layer comes nearest to the bare defect, though a lone interstitial inside that layer counts from the edge at its own place. A built-in field makes that edge vary with depth, which moves any energy that changes the charge. A binding energy is what it takes to remove the passivant, and a reaction energy is negative where passivation gives energy off. An energy at an edge or at mid-gap has the Fermi level there in amorphous In₃GaZn₂O₈, and each defect in its lowest held charge. Atoms keep their numbers in the clean stack, added ones follow those, and z runs across the layers. Each near atom is at its periodic image nearest the defect, so a bond may cross the cell's edge. An IAO charge is an atom's charge in our DFT code's intrinsic atomic orbitals.", "band_edges_eV": {"HSE06": {"amorphous In₃GaZn₂O₈": {"valence": 0.0, "conduction": 2.26}, "amorphous HfO₂": {"valence": -0.15, "conduction": 5.4}}, "HISS": {"amorphous In₃GaZn₂O₈": {"valence": 0.0, "conduction": 3.19}, "amorphous HfO₂": {"valence": -0.19, "conduction": 6.17}}, "TASK": {"amorphous In₃GaZn₂O₈": {"valence": 0.0, "conduction": 2.07}, "amorphous HfO₂": {"valence": -0.32, "conduction": 5.0}}, "r²SCAN": {"amorphous In₃GaZn₂O₈": {"valence": 0.0, "conduction": 1.18}, "amorphous HfO₂": {"valence": -0.25, "conduction": 4.19}}}, "binding_energy_eV": {"against a free H atom": {"at the valence edge": {"HSE06": 5.12, "HISS": 5.62, "r²SCAN": 4.29}, "at mid-gap": {"HSE06": 3.98, "HISS": 4.02, "r²SCAN": 3.7}, "at the conduction edge": {"HSE06": 2.85, "HISS": 2.43, "r²SCAN": 3.11}}, "against interstitial H, as found at one place 6.3 Å into the amorphous In₃GaZn₂O₈": {"at the valence edge, where HSE06 gives that the charge +1": {"HSE06": 0.0, "r²SCAN": 0.15}, "at mid-gap, where HSE06 gives that the charge +1": {"HSE06": 0.0, "r²SCAN": 0.15}, "at the conduction edge, where HSE06 gives that the charge +1": {"HSE06": 0.0, "r²SCAN": 0.15}}}, "reaction_energy_at_mid-gap_eV": {"exchanging atoms with H₂ molecules": {"HSE06": -1.72, "HISS": -1.76, "r²SCAN": -1.37}}, "effect on the gap of amorphous In₃GaZn₂O₈": {"bare, it has the charge +1 across the gap, as a fixed charge or an ionised donor; with the passivant, it has the charge +2 across the gap, as a fixed charge or an ionised donor": ["HSE06", "HISS", "r²SCAN"]}, "lowest_held_charges_as_the_Fermi_level_rises_through_that_gap": {"bare": {"HSE06": ["+1"], "HISS": ["+1"], "TASK": ["+1"], "r²SCAN": ["+1"]}, "passivated": {"HSE06": ["+2"], "HISS": ["+2"], "r²SCAN": ["+2"]}}, "charge_transition_levels_eV": {"bare": "No deep level was found.", "passivated": "No deep level was found."}, "agreement_of_the_functionals": {"spread_of_the_binding_energy_at_mid-gap": "0.32 eV, or 8% of HSE06's binding energy", "all_give_the_reaction_with_the_elements_one_sign": true, "all_give_one_effect_on_the_gap": true}, "bare_at_mid-gap_in_HSE06": [{"charge": "+1", "net_spin_moment_mu_B": 0, "atoms": [{"atom": "Sn261", "bonds_angstrom": {"O235": 2.039, "O66": 2.061, "O220": 2.063, "O196": 2.098, "O119": 2.137, "O115": 2.16}, "iao_charge": 1.76}], "new_bonds_angstrom": {"O66–Sn261": 2.06, "O115–Sn261": 2.16, "O119–Sn261": 2.14, "O196–Sn261": 2.1, "O220–Sn261": 2.06, "O235–Sn261": 2.04}, "largest_move_of_a_host_atom_angstrom": {"within 5 Å": 0.14, "beyond": 0.08}, "included_correction_for_periodic_images_eV": 0.06}], "passivated_in_HSE06": [{"charge": "+2", "net_spin_moment_mu_B": 0, "atoms": [{"atom": "Sn261", "bonds_angstrom": {"O66": 2.049, "O220": 2.052, "O235": 2.059, "O196": 2.093, "O119": 2.162, "O115": 2.162}, "iao_charge": 1.76}, {"atom": "H262", "bonds_angstrom": {"O101": 0.966}, "iao_charge": 0.38}, {"atom": "In30", "bonds_angstrom": {"O79": 2.045, "O116": 2.106, "O83": 2.161, "O197": 2.181, "O115": 2.228}, "iao_charge": 1.18, "iao_charge_in_the_clean_stack": 1.18}, {"atom": "O66", "bonds_angstrom": {"Zn48": 1.984, "Sn261": 2.049, "In25": 2.148}, "bond_angles_degrees": [105.5, 124.9, 129.3], "iao_charge": -0.97, "iao_charge_in_the_clean_stack": -0.93}], "new_bonds_angstrom": {"In3–O78": 2.31, "O66–Sn261": 2.05, "O101–H262": 0.97, "O115–Sn261": 2.16, "O119–Sn261": 2.16, "O196–Sn261": 2.09, "O220–Sn261": 2.05, "O235–Sn261": 2.06}, "broken_bonds_angstrom": {"In30–O66": 2.85}, "largest_move_of_a_host_atom_angstrom": {"within 5 Å": 0.32, "beyond": 0.11}, "included_correction_for_periodic_images_eV": 0.22, "near_atoms_angstrom": {"O66": [-0.36, -1.22, 0.22], "O235": [-0.38, 1.75, -0.12], "Sn261": [-1.78, 0.25, 0.07], "H262": [1.78, -0.25, -0.07], "O101": [2.36, 0.52, -0.18], "In22": [1.12, 1.71, -1.53], "Zn48": [0.7, -1.79, 1.8], "O69": [0.5, 0.31, -2.87], "In25": [0.15, -2.6, -1.35], "O220": [-2.43, 0.06, -1.87], "O196": [-2.25, 0.51, 2.09], "O115": [-3.18, -1.36, 0.43], "O80": [2.61, -1.26, 2.23], "O245": [2.1, -2.36, -2.06], "In3": [3.05, 0.74, 2.17], "O119": [-3.5, 1.55, -0.1], "In30": [-2.18, -3.26, 1.0], "O116": [-1.72, -3.66, -1.02], "Zn45": [4.21, -0.09, -0.7], "O79": [-1.92, -2.51, 2.88], "Ga18": [-4.23, 0.97, -1.73], "O236": [4.2, -2.08, -0.2], "O83": [-0.9, -4.99, 1.28], "O197": [-3.36, -4.69, 2.15]}}], "hydrogen's_vibrations_in_r²SCAN": {"charge": "+2", "stretches_with_only_that_bond's_atoms_moving_per_cm": [{"bond": "O101–H262", "length_angstrom": 0.971, "with_H": {"harmonic": 3652, "anharmonic_fundamental": 3461}, "with_D": {"harmonic": 2658, "anharmonic_fundamental": 2557}}], "harmonic_modes_of_its_H_with_all_other_atoms_held_per_cm": [679, 888, 3548], "their_zero_point_energy_eV": {"H": 0.317, "D": 0.224}}, "higher_forms_with_the_passivant": {"charge +2": {"r²SCAN": [{"eV_higher": 0.24, "net_spin_moment_mu_B": 0, "new_bonds_angstrom": {"O66–Sn261": 2.02, "O115–Sn261": 2.1, "O119–Sn261": 2.12, "O196–Sn261": 2.08, "O220–Sn261": 2.05, "O235–Sn261": 2.25, "O235–H262": 0.99}, "broken_bonds_angstrom": {"In30–O66": 2.79}}, {"eV_higher": 0.42, "net_spin_moment_mu_B": 0, "new_bonds_angstrom": {"O66–Sn261": 2.05, "O115–Sn261": 2.15, "O119–Sn261": 2.14, "O196–Sn261": 2.05, "O220–Sn261": 2.15, "O220–H262": 0.97, "O235–Sn261": 2.02}, "broken_bonds_angstrom": {"Ga18–O220": 2.69}}, {"eV_higher": 0.47, "net_spin_moment_mu_B": 0, "new_bonds_angstrom": {"O66–Sn261": 2.05, "O115–Sn261": 2.08, "O119–Sn261": 2.11, "O196–Sn261": 2.08, "O220–Sn261": 2.05, "O235–Sn261": 2.19, "O235–H262": 0.98}}, {"eV_higher": 1.07, "net_spin_moment_mu_B": 0, "new_bonds_angstrom": {"O66–Sn261": 2.04, "O115–Sn261": 2.15, "O119–Sn261": 2.36, "O119–H262": 1.01, "O196–Sn261": 2.07, "O220–Sn261": 2.06, "O235–Sn261": 2.04}}]}}, "charges_tried_and_not_held_with_the_passivant": {"HSE06": {"+1": "an electron lay in the stack's own empty states, wholly or in part"}, "r²SCAN": {"+1": "an electron lay in the stack's own empty states, wholly or in part", "0": "an electron lay in the stack's own empty states, wholly or in part"}}, "run_times": ["r²SCAN relaxation in our DFT code, 50 runs (260 to 261 atoms): 127 to 913 s each on 16 vCPUs (AMD EPYC, Intel Xeon).", "search of the defect's forms with the learned potential PET-MAD, 6 runs (260 to 261 atoms): 160 to 366 s each on 16 vCPUs (AMD EPYC, Intel Xeon).", "r²SCAN single point with a search for lower states in our DFT code, 6 runs (260 to 261 atoms): 202 to 234 s each on 32 vCPUs (AMD EPYC, Intel Xeon).", "r²SCAN rough single points on the proposed forms in our DFT code, 14 runs (260 to 261 atoms): 54 to 269 s each on 16 vCPUs (AMD EPYC, Intel Xeon).", "relaxations with a learned potential, and not DFT, 11 runs (260 to 261 atoms): 8 to 17 s each on one shared H100.", "HSE06 relaxation in our DFT code, 9 runs (260 to 261 atoms): 18 to 49 s each on one H200.", "HSE06 single point with a search for lower states in our DFT code (260 atoms): 1,199 s on 32 vCPUs (AMD EPYC).", "HSE06 single point with a search for lower states in our DFT code, 4 runs (260 to 261 atoms): 56 to 66 s each on one H200.", "HISS single point with a search for lower states in our DFT code, 2 runs (260 to 261 atoms): 77 to 80 s each on one H200.", "HISS single point with a search for lower states in our DFT code (260 atoms): 1,479 s on 32 vCPUs (AMD EPYC).", "TASK single point with a search for lower states in our DFT code, 2 runs (260 atoms): 177 to 265 s each on 32 vCPUs (AMD EPYC, Intel Xeon).", "r²SCAN relaxation in our DFT code, 3 runs (261 atoms): 16 to 24 s each on one H100.", "r²SCAN displacements of hydrogen in our DFT code (261 atoms): 895 s on 16 vCPUs (Intel Xeon).", "HSE06 relaxation in our DFT code (261 atoms): 25 s on one H100.", "HSE06 single point with a search for lower states in our DFT code (261 atoms): 71 s on one H100."]}